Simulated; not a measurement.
{"material": "amorphous SiO₂/largely crystalline HfO₂ with an oxide layer of 75% Tb and 25% Y", "family": "dipole layers between amorphous silica and largely crystalline hafnia", "design": {"dopant": "Tb", "codopant": "Y", "share": 25}, "added_cations_1e14_per_cm2": {"Tb": 5.44, "Y": 1.81}, "method": "Learned potentials made this structure. NEP89 quenched the two films, and PET-MAD relaxed them, and then, with every mass set to 25 u, melted the middle of the stack at 5000 K, held it at 3200 K for 4.5 ps, cooled it to 1400 K in 9 ps and then to 100 K, and relaxed it. r²SCAN in our DFT code at 500 eV (PAW, Γ point, dipole correction) then relaxed it for up to 12 steps, towards 0.12 eV/Å. Atoms tagged 0 stayed where the potentials put them, and those tagged 2 moved as one body. The undoped stacks' and crystalline oxides' values were calculated beforehand in our DFT code, with the same PAW files. A threshold shift is the vacuum step of a blank, which is the same stack with a layer of HfO₂, less this stack's. The learned potential is poor for open 4f shells, so it melted Y in place of Tb, and only the DFT relaxation tells the two apart. There Tb is trivalent, with its 4f electrons held in the core, so their levels are left out of the gap.", "check_against_measurements": "This method missed its check: for six elements, differences between mean shifts were 0.32 V off, where 0.25 was allowed and predicting no change gives 0.44. That supports a large change's direction, and not its size. The other quantities are unchecked. No measured shift was compared for Tb. Measured with Y alone, in other stacks: −0.14 V for 0.1 nm of its oxide, and −0.22 V for 0.7 nm (Zheng et al., IEEE Transactions on Electron Devices, 2022).", "limits": "There is no silicon channel, gate metal or fixed charge, and the layer was put at the interface by hand. The potentials have no explicit long-range electrostatics. PET-MAD's energies favour large dipoles more than r²SCAN's do, so it probably exaggerates differences between layers. The slab's free faces can set its gap. The melt's height is fixed by an assumed volume for each oxide, which the added thickness mostly repeats.", "note": "This is one small glass. Its step scatters from glass to glass by 0.6 to 1.2 V, depending on the layer, so only the mean of many is a prediction. A state's shares are as our DFT code divides it among the atoms, and another division would give other shares.", "caution": "Some of these results are doubtful; see the notes after them.", "zero_of_the_shifts": "The blank only adds HfO₂ to HfO₂, which should shift nothing, yet its vacuum step lies 0.26 ± 0.05 V from that of the stack with no layer, for an unknown cause. So the zero of these shifts is unsure by about that much, and those from the blank were mostly more negative than the measured ones.", "threshold_shift_of_all_cells_V": {"mean": -0.45, "standard_error": 0.07, "cells": 126, "mean_from_the_stack_with_no_layer": -0.193}, "r2SCAN": {"vacuum_step_hafnia_less_silica_eV": -0.31, "slab_gap_eV": 4.156, "highest_filled_state_shares": {"O": 0.95, "Si": 0.0, "Hf": 0.05, "Y": 0.0, "Tb": 0.0}, "lowest_empty_state_shares": {"O": 0.66, "Si": 0.11, "Hf": 0.04, "Y": 0.01, "Tb": 0.18}, "threshold_shift_V": -1.548, "largest_force_left_eV_per_angstrom": 0.101, "dopants": {"Tb": {"effective_coordination_number": 4.82, "oxygen_bond_angstrom": 2.244, "share_of_its_oxygens_on_Si": 0.56, "share_of_its_oxygens_on_Hf": 0.52}, "Y": {"effective_coordination_number": 5.7, "oxygen_bond_angstrom": 2.29, "share_of_its_oxygens_on_Si": 0.14, "share_of_its_oxygens_on_Hf": 0.93}}, "Si_O_Si_bridges": 42, "oxygens_on_one_Si": 12, "O_O_bonds": 0}, "structure_from_the_learned_potentials": {"cell_angstrom": [10.5, 10.5, 29.0], "elements": "O O Si O Si O O O O O Si Si O O O O O O O Si O O Si O O O O O Si O O O O Si O Si O Si O O Si O O O Si O O O Si O Si Si Si Si Si O O O O O O O O O Si Si Si Si O Si O Si Hf O O O Hf Hf O O O O O O Hf Hf O O O O O O O O O O O O O O O Hf Hf O O Hf Hf O O Hf Hf O O O Hf O O Hf Hf Hf O Hf O O O O O Hf O O Hf Hf O Hf O O O O Hf Hf O O Hf Hf Y O O O O O Tb Tb O Tb Y Tb O O O O Tb O Tb O", "tags": "00010011011110000011101100110101000001010110010010111111110011111000000011221221212122212111122122222211211112222122112211212112221121111212111211111111111111111111", "positions_angstrom": [[3.497, 2.172, 6.132], [4.709, 10.22, 8.459], [0.591, 2.062, 8.494], [7.53, 2.661, 9.272], [2.102, 1.363, 6.142], [1.678, 7.81, 5.034], [0.846, 2.039, 10.085], [2.829, 3.274, 11.287], [9.574, 1.588, 8.15], [8.689, 0.595, 10.388], [6.722, 4.001, 9.616], [8.207, 6.44, 10.98], [5.385, 3.674, 10.533], [1.025, 2.388, 5.476], [9.637, 4.157, 6.225], [4.038, 8.484, 5.686], [7.383, 0.137, 8.101], [5.687, 0.768, 6.292], [4.737, 7.821, 10.73], [3.982, 4.397, 11.136], [9.743, 6.253, 10.415], [10.448, 8.305, 8.767], [4.61, 1.005, 9.433], [7.462, 4.941, 10.812], [1.365, 6.654, 7.415], [8.922, 6.267, 7.845], [7.863, 7.551, 9.8], [2.319, 7.819, 9.705], [2.509, 8.99, 5.792], [7.684, 8.055, 14.921], [2.26, 10.498, 5.267], [3.205, 0.963, 10.184], [4.19, 7.248, 8.063], [8.236, 1.189, 8.969], [9.948, 6.637, 5.499], [6.011, 10.142, 7.433], [7.526, 5.428, 5.805], [3.786, 7.094, 9.63], [5.747, 3.474, 6.207], [4.667, 9.974, 12.327], [4.978, 2.168, 6.746], [7.927, 6.977, 12.44], [10.161, 3.678, 14.398], [4.911, 2.234, 8.389], [9.001, 5.64, 6.354], [5.502, 7.738, 13.346], [5.216, 6.1, 6.167], [1.629, 1.094, 7.69], [1.141, 4.391, 14.521], [0.963, 3.523, 7.854], [4.493, 8.371, 12.25], [9.323, 7.186, 9.097], [5.973, 0.398, 12.035], [2.131, 1.819, 11.058], [7.004, 7.19, 13.78], [3.614, 5.54, 10.045], [4.486, 4.916, 12.563], [1.707, 0.945, 12.358], [6.573, 4.87, 8.26], [2.074, 9.091, 7.345], [7.289, 9.977, 12.222], [5.808, 0.937, 10.516], [9.354, 0.923, 13.034], [5.998, 1.615, 13.09], [8.861, 10.415, 11.874], [6.244, 4.941, 6.653], [4.938, 7.596, 6.695], [1.471, 7.997, 8.34], [6.199, 8.6, 6.967], [1.042, 6.544, 5.816], [1.518, 5.007, 5.532], [0.704, 3.779, 6.251], [8.326, 0.821, 18.346], [6.836, 2.317, 18.824], [6.382, 6.548, 22.151], [9.882, 4.025, 21.961], [6.306, 4.034, 19.844], [8.132, 5.432, 22.443], [8.128, 9.312, 23.897], [7.954, 10.439, 20.167], [6.382, 4.023, 21.959], [10.109, 4.996, 18.178], [2.882, 6.547, 22.152], [2.966, 2.215, 18.391], [4.631, 5.433, 22.443], [1.13, 0.185, 22.429], [8.135, 6.873, 23.963], [1.201, 5.227, 20.26], [9.881, 1.304, 22.143], [6.736, 3.268, 14.956], [8.149, 4.806, 20.274], [5.338, 6.747, 16.29], [4.567, 8.135, 19.811], [4.629, 9.313, 23.901], [4.632, 6.872, 23.966], [9.603, 2.363, 18.696], [6.379, 9.276, 21.947], [4.63, 4.059, 23.912], [9.882, 6.55, 22.141], [4.63, 1.617, 23.958], [9.882, 9.279, 21.945], [6.382, 8.022, 23.533], [1.217, 6.132, 17.781], [1.327, 0.016, 20.277], [2.882, 9.273, 21.946], [6.327, 9.184, 19.765], [10.055, 4.018, 19.908], [6.952, 7.662, 18.722], [4.686, 2.759, 20.091], [1.13, 5.433, 22.442], [9.882, 8.02, 23.528], [1.132, 4.059, 23.914], [1.131, 1.616, 23.96], [2.102, 7.553, 18.926], [2.882, 8.022, 23.534], [2.881, 1.3, 22.141], [8.042, 5.25, 16.506], [1.056, 1.212, 18.611], [9.882, 2.766, 23.541], [6.381, 2.766, 23.539], [1.212, 4.736, 16.151], [6.08, 4.872, 16.068], [8.13, 4.059, 23.915], [5.779, 4.721, 18.048], [2.88, 4.023, 21.958], [8.31, 1.522, 16.391], [1.029, 2.052, 16.63], [4.63, 0.184, 22.427], [1.127, 6.872, 23.963], [6.381, 1.3, 22.145], [2.887, 3.186, 16.486], [2.903, 3.797, 19.889], [8.131, 1.617, 23.961], [2.812, 9.186, 19.803], [10.146, 10.326, 17.824], [2.395, 10.104, 17.929], [1.168, 2.707, 20.044], [1.13, 9.312, 23.9], [1.121, 9.051, 16.72], [8.131, 0.186, 22.428], [6.38, 10.408, 17.978], [10.317, 7.57, 17.136], [4.97, 1.431, 18.578], [2.881, 2.766, 23.537], [9.426, 3.578, 16.564], [2.129, 3.047, 14.479], [2.322, 7.408, 16.301], [2.875, 4.817, 18.074], [1.663, 5.656, 13.737], [4.671, 1.907, 16.544], [8.123, 7.315, 16.94], [6.392, 3.871, 12.9], [3.038, 8.006, 12.829], [1.231, 9.264, 12.73], [4.537, 6.56, 18.376], [0.469, 1.513, 14.359], [9.872, 9.163, 11.788], [0.99, 9.808, 14.857], [4.6, 5.268, 20.305], [4.091, 4.513, 15.543], [3.539, 6.466, 14.613], [6.643, 5.653, 14.144], [6.447, 1.263, 15.355], [4.573, 0.066, 20.076]]}, "structure_after_r2SCAN": {"cell_angstrom": [10.5, 10.5, 29.0], "elements": "O O Si O Si O O O O O Si Si O O O O O O O Si O O Si O O O O O Si O O O O Si O Si O Si O O Si O O O Si O O O Si O Si Si Si Si Si O O O O O O O O O Si Si Si Si O Si O Si Hf O O O Hf Hf O O O O O O Hf Hf O O O O O O O O O O O O O O O Hf Hf O O Hf Hf O O Hf Hf O O O Hf O O Hf Hf Hf O Hf O O O O O Hf O O Hf Hf O Hf O O O O Hf Hf O O Hf Hf Y O O O O O Tb Tb O Tb Y Tb O O O O Tb O Tb O", "tags": "00010011011110000011101100110101000001010110010010111111110011111000000011221221212122212111122122222211211112222122112211212112221121111212111211111111111111111111", "positions_angstrom": [[3.497, 2.172, 6.132], [4.709, 10.22, 8.459], [0.591, 2.062, 8.494], [7.533, 2.662, 9.272], [2.102, 1.363, 6.142], [1.678, 7.81, 5.034], [0.849, 2.05, 10.078], [2.841, 3.256, 11.278], [9.574, 1.588, 8.15], [8.697, 0.606, 10.383], [6.719, 3.998, 9.611], [8.238, 6.416, 10.958], [5.367, 3.678, 10.494], [1.025, 2.388, 5.476], [9.637, 4.157, 6.225], [4.038, 8.484, 5.686], [7.383, 0.137, 8.101], [5.687, 0.768, 6.292], [4.792, 7.776, 10.668], [3.965, 4.401, 11.103], [9.763, 6.209, 10.378], [10.448, 8.305, 8.767], [4.612, 1.004, 9.43], [7.46, 4.935, 10.803], [1.365, 6.654, 7.415], [8.922, 6.267, 7.845], [7.881, 7.536, 9.791], [2.323, 7.823, 9.7], [2.509, 8.99, 5.792], [7.734, 8.055, 14.847], [2.26, 10.498, 5.267], [3.204, 0.96, 10.165], [4.19, 7.248, 8.063], [8.236, 1.189, 8.969], [9.948, 6.637, 5.499], [6.011, 10.142, 7.433], [7.526, 5.428, 5.805], [3.778, 7.076, 9.617], [5.747, 3.474, 6.207], [4.676, 9.935, 12.25], [4.978, 2.168, 6.746], [8.027, 7.001, 12.403], [10.24, 3.649, 14.271], [4.911, 2.234, 8.389], [9.001, 5.64, 6.354], [5.562, 7.704, 13.264], [5.216, 6.1, 6.167], [1.629, 1.094, 7.69], [1.234, 4.332, 14.343], [0.963, 3.523, 7.854], [4.537, 8.33, 12.184], [9.338, 7.176, 9.096], [5.994, 0.344, 11.989], [2.133, 1.809, 11.048], [7.065, 7.175, 13.713], [3.574, 5.519, 9.994], [4.499, 4.957, 12.499], [1.694, 0.907, 12.315], [6.573, 4.87, 8.26], [2.074, 9.091, 7.345], [7.289, 9.891, 12.127], [5.823, 0.943, 10.492], [9.32, 0.81, 13.036], [6.05, 1.545, 13.053], [8.865, 10.349, 11.83], [6.244, 4.941, 6.653], [4.938, 7.596, 6.695], [1.471, 7.997, 8.34], [6.199, 8.6, 6.967], [1.042, 6.544, 5.816], [1.518, 5.007, 5.532], [0.704, 3.779, 6.251], [8.521, 0.781, 18.159], [7.011, 2.32, 18.569], [6.557, 6.551, 21.949], [10.057, 4.028, 21.759], [6.488, 4.003, 19.659], [8.306, 5.436, 22.241], [8.302, 9.315, 23.695], [8.116, 10.425, 19.968], [6.557, 4.027, 21.757], [10.261, 4.944, 17.968], [3.056, 6.55, 21.951], [3.132, 2.2, 18.214], [4.806, 5.436, 22.241], [1.305, 0.188, 22.227], [8.31, 6.876, 23.761], [1.376, 5.238, 20.004], [10.056, 1.307, 21.941], [6.932, 3.222, 14.894], [8.321, 4.795, 20.067], [5.361, 6.682, 16.11], [4.736, 8.128, 19.7], [4.804, 9.316, 23.699], [4.806, 6.875, 23.764], [9.754, 2.32, 18.568], [6.553, 9.279, 21.746], [4.804, 4.062, 23.71], [10.056, 6.553, 21.939], [4.804, 1.62, 23.756], [10.056, 9.282, 21.744], [6.557, 8.025, 23.332], [1.388, 6.08, 17.641], [1.5, 0.003, 20.091], [3.056, 9.276, 21.745], [6.479, 9.188, 19.581], [10.223, 4.004, 19.714], [7.04, 7.636, 18.55], [4.868, 2.736, 19.891], [1.305, 5.436, 22.24], [10.056, 8.024, 23.326], [1.307, 4.062, 23.712], [1.306, 1.619, 23.758], [2.322, 7.553, 18.716], [3.056, 8.025, 23.332], [3.055, 1.303, 21.94], [8.167, 5.275, 16.348], [1.226, 1.211, 18.456], [10.056, 2.769, 23.339], [6.556, 2.769, 23.338], [1.395, 4.716, 15.96], [6.206, 4.861, 15.944], [8.305, 4.062, 23.714], [5.946, 4.735, 17.9], [3.054, 4.026, 21.756], [8.585, 1.449, 16.183], [1.151, 2.047, 16.504], [4.804, 0.187, 22.225], [1.301, 6.875, 23.761], [6.556, 1.303, 21.943], [3.029, 3.146, 16.296], [3.09, 3.784, 19.694], [8.306, 1.62, 23.76], [2.997, 9.186, 19.622], [10.317, 10.284, 17.682], [2.583, 10.101, 17.753], [1.346, 2.711, 19.865], [1.304, 9.315, 23.698], [1.291, 9.001, 16.62], [8.306, 0.19, 22.226], [6.562, 10.401, 17.751], [10.487, 7.538, 17.08], [5.136, 1.424, 18.378], [3.056, 2.769, 23.335], [9.506, 3.572, 16.396], [2.201, 2.975, 14.316], [2.417, 7.36, 16.116], [3.072, 4.79, 17.862], [1.728, 5.58, 13.521], [4.812, 1.853, 16.364], [8.321, 7.325, 16.84], [6.375, 3.81, 12.86], [3.086, 7.942, 12.733], [1.263, 9.2, 12.661], [4.696, 6.567, 18.247], [0.481, 1.443, 14.336], [9.891, 9.121, 11.676], [1.062, 9.752, 14.767], [4.764, 5.244, 20.118], [4.277, 4.375, 15.3], [3.62, 6.375, 14.473], [6.738, 5.62, 14.018], [6.632, 1.176, 15.265], [4.752, 0.059, 19.864]]}, "notes_on_the_results": {"known_limit": "Where our DFT code holds a lanthanide's 4f shell in the core, it uses pslibrary's PAW files with an added f projector. That projector was set by agreement with VASP, so a repeat in VASP isn't wholly independent. "}, "run_times": ["melt and quench of 2 cells with the learned potential PET-MAD, 64 runs (164 atoms): 2,499 to 4,549 s each on 4 vCPUs (AMD EPYC, Intel Xeon).", "r²SCAN relaxation in our DFT code, 127 runs (164 atoms): 147 to 1,082 s each on 16 vCPUs (AMD EPYC, Intel Xeon).", "HSE06 single point in our DFT code, 4 runs (164 atoms): 562 to 1,181 s each on 16 vCPUs (AMD EPYC, Intel Xeon)."]}